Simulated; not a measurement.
{"formula": "Zn2SiO4", "space_group": "I-42d", "property": "vacancy", "of": {"defect": "O vacancy", "charge": 0}, "method": {"name": "r²SCAN supercell, relaxed in a fixed cell", "program": "dft", "known_error": "In 25 pure metals the vacancy's energy was 0.3 eV from the measured one on average and up to 1.1 eV off, and O's in twelve oxides 0.8 eV and up to 1.9; no alloy or metallic compound was checked, and of magnetic compounds only two oxides, whose O vacancies were 0.3 and 0.9 eV too high."}, "notes": ["It is in a supercell of 112 atoms that repeats every 11.8 Å.", "In the compound the chemical potential of O is at most its element's, and wherever it is lower, the vacancy costs less by as much.", "Only the neutral defect was calculated, though in a crystal with a gap a charged one may cost less.", "The remaining notes are on the crystal's structure and ground state.", "The measured crystal that matches it was made under high pressure, and may be only metastable at normal pressure.", "A real form can lie above another if it is made at high pressure or temperature. DFT can also misrank two forms, as r²SCAN puts rutile above anatase, and hcp Co above bcc.", "The gap in r²SCAN is typically 20 to 30% too narrow, by our tests."], "caution": "The crystal's structure or ground state is in some doubt; see the notes after the results.", "structure": {"cell": {"a": 7.013, "c": 6.441}, "sites": [["Zn", "8d", 0.3438, 0.25, 0.125], ["Si", "4a", 0, 0, 0], ["O", "16e", 0.0151, 0.693, 0.3921]], "relaxed_in": "r²SCAN", "starting_structure": "a measured one from the Crystallography Open Database"}, "values": {"formation_energy_with_its_atom_put_in_its_element_eV": 5.37, "the_same_with_no_atom_moved_eV": 5.81, "element_as": "O₂ molecules", "change_of_net_moment_muB": 0.0}, "ground_state": {"method": "r²SCAN", "program": "dft", "energy_above_hull_meV_per_atom": 16, "magnetic_order": "none"}, "notes_on_the_results": {"notes": ["Relaxing moves the nearest atoms: 1 Si by 0.11 Å inwards; 2 Zn by 0.31 Å inwards on average. The only distance that shortens by 0.4 Å or more, to under 3.6 Å, is Zn–Zn, from 3.34 to 2.77 Å.", "The crystal's gap in r²SCAN is 3.40 eV, and the vacancy leaves 2.0 electrons in it, about 0.6 eV above the valence band.", "A learned potential (PET-OMat) gave DFT its first guess, and found no other low minimum by pushing the atoms around this vacancy. From the undistorted crystal, DFT reached the same energy.", "The remaining notes are on the crystal's structure and ground state.", "The crystal lies 16 meV per atom above another structure of this formula, a measured one (COD 9007627) in space group R-3."]}, "run_times": {"this_property": ["The learned potential PET-OMat, relaxations of a supercell with a vacancy (111 atoms, 1 defect position): 2.2 min on 16 vCPUs (AMD EPYC).", "r²SCAN relaxation in a fixed cell, 3 runs (4 k-points): from 27 s (111 atoms, 7 steps) to 40 s (112 atoms, 6 steps) on 16 vCPUs (AMD EPYC), summing to 96 s.", "r²SCAN single point, 6 runs (111 atoms): from 19 s (4 k-points) to 2.2 min (3×3×3 k-mesh) on 16 vCPUs (AMD EPYC), summing to 5.0 min.", "r²SCAN single point, 2 runs (14 atoms): 7 s (32 k-points) and 15 s (6×6×6 k-mesh) on 4 vCPUs (AMD EPYC).", "Together these used 2.4 vCPU-hours.", "Its runs, timed or not, include those on the perfect crystal, but not any shared ones behind its element's energy."]}}